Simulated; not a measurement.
{"formula": "Cs2CaCd2Se4", "space_group": "C2/m", "property": "electric field gradients and quadrupole couplings", "method": {"name": "r²SCAN+rVV10", "program": "dft", "known_error": "In our tests on 74 crystals, 83 quadrupole couplings of various elements lay typically 10% from the measured ones, and within 25% four times in five, though small ones can be far off."}, "notes": ["The gradients are for atoms at rest. Vzz is the tensor's principal value of largest size. A coupling is the size of eQVzz/h, for the isotope's tabulated quadrupole moment Q (Stone, IAEA, INDC(NDS)-0833, 2021). A site's number counts its element's sites in the structure's order.", "The remaining notes are on the crystal's structure and ground state.", "The gap in r²SCAN+rVV10 is typically 20 to 30% too narrow, by our tests."], "structure": {"cell": {"a": 16.371, "b": 4.352, "c": 8.369, "beta": 107.91}, "sites": [["Cs", "4i", 0.1268, 0, 0.5479], ["Ca", "2a", 0, 0, 0], ["Cd", "4i", 0.3313, 0, 0.0244], ["Se", "4i", 0.2024, 0, 0.1742], ["Se", "4i", 0.485, 0, 0.2305]], "relaxed_in": "r²SCAN+rVV10", "starting_structure": "a calculated one from the Alexandria database"}, "values": {"sites": {"Cs": {"Vzz_1e21_V_per_m2": -4.25, "asymmetry": 0.22, "isotope": "133Cs", "quadrupole_coupling_size_MHz": 0.352, "highest_NQR_line_MHz": 0.075}, "Ca": {"Vzz_1e21_V_per_m2": 3.28, "asymmetry": 0.22, "Vzz_axis": "towards a neighbouring Se", "isotope": "43Ca", "quadrupole_coupling_size_MHz": 3.23, "highest_NQR_line_MHz": 0.689}, "Cd": {"Vzz_1e21_V_per_m2": -6.65, "asymmetry": 0.6}, "Se1": {"Vzz_1e21_V_per_m2": -7.75, "asymmetry": 0.33}, "Se2": {"Vzz_1e21_V_per_m2": 19.8, "asymmetry": 0.11}}}, "ground_state": {"method": "r²SCAN+rVV10", "program": "dft", "energy_above_hull_meV_per_atom": 7, "magnetic_order": "none"}, "run_times": {"this_property": ["r²SCAN+rVV10 single point with electric field gradients (9 atoms, 144 k-points): 32 s on 4 vCPUs (Intel Xeon)."]}}